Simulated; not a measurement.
{"property": "XPS core-level shifts at a defect", "host": "wurtzite AlN", "formula": "AlN", "space_group": "P6_3mc", "defect": "Sc on a site of Al next to an interstitial H", "symbol": "Sc_Al–H_i(-1)", "charge": -1, "series": ["Core-level shifts of Sc in wurtzite AlN", "Core-level shifts of the host's atoms around a guest on a site of Al next to an interstitial H in wurtzite AlN"], "method": "Every value is calculated by DFT, and not measured, in the plane-wave PAW program VASP 6.6.1. The cell has 160 sites, on a lattice from r²SCAN in our DFT code, with one mean-value k-point, a cutoff of 410 eV and the PAW files Al_GW, H, N and Sc_sv. The start is the lowest state of this charge in an earlier search of many sites, shapes and spins, in r²SCAN and HSE06. Its relaxation is in the meta-GGA r²SCAN, as a closed shell. That state's bonds, charges and core levels are used to choose at most three atoms, within 5.5 Å of the defect. On that structure, r²SCAN, the screened hybrid HSE06 and the GGA PBEsol give each one's binding energy as the difference of two total energies (ΔSCF), without and with a whole core hole. Its electron leaves the cell, the valence electrons relax, and the atoms and the other core electrons are held. The hole has no spin, and there is no spin–orbit coupling. Such an energy holds a constant of the PAW file, so only its shift is given, from a reference in the same supercell. Our own code aligns each cell with the perfect one by its far atoms' core levels, and takes out the potential of a charged defect's images, as Kumagai and Oba's point charges (Phys. Rev. B 89, 195205) in the crystal's calculated static permittivity. Bader charges are from critic2, with the smooth valence density summed in the whole density's basins, so they can differ from all-electron ones. The warm-ups start from neutral atoms' density, which in a charged cell draws a harmless warning from VASP's mixer (BRMIX).", "definitions": "A positive shift is to a higher binding energy. It's that between two peaks of one sample, with one Fermi level, in the limit of few defects. A defect that moves the Fermi level also moves all the peaks together, which isn't counted. A charged defect's own potential is counted, with no screening by free carriers or by a nearby defect of the other sign. The initial-state part is from the Kohn–Sham core level in the ground state, and the screening part is the rest, which is negative where the electrons screen the hole better than at the reference. The final state is the one that an SCF with a closed shell reached, and there are no satellites, widths or intensities. Few atoms lie beside a dilute defect, so a shift doesn't show that its peak could be seen. A small v is a vacancy.", "lab_check": "This method missed its lab check, whose mark was a mean miss of 25%. On 36 shifts of a host's atom with one or two known bonds changed, r²SCAN's mean miss was 0.63 eV, or 56% of the measured shifts' mean size (59% in HSE06 and 52% in PBEsol). Of the 34 that were measured at 0.3 eV or more, it gave 33 the right sign and 1 almost no shift, but it gave the smaller shift of Si–H in silicon the wrong sign. All are lines of O, C, Si, Ge or As, so no metal's line was checked, and none was measured at a lone defect in a bulk crystal. They are of the same bond at a surface, at an interface or in a film, where its strain, screening and charge differ. Our shift was too large in 13 of the 14 where our defect was charged (mostly O–H), and too small in 15 of the 22 where it was neutral. On 6 shifts between two forms of a guest, mostly in heavily doped or implanted samples, r²SCAN's mean miss was 2.55 eV (89%), with every sign right. Most of that miss is from two shifts in SiO₂ between forms of opposite charge, which it made about 2.5 times too large.", "known_error": "In our tests in r²SCAN, a cell about twice as large moved 35 shifts at 16 charged defects by a mean 0.02 eV (1.5% of their mean size) and at most 0.08, and 12 shifts at 6 neutral ones by a mean 0.04 eV (6%) and at most 0.15, at a deep defect in silicon. A cutoff of 600 eV with harder PAW files for the light elements moved 20 shifts by a mean 0.01 eV (0.7%). Like atoms' core levels in the perfect cells differ by up to 0.04 eV, and mostly by under 0.01, so a shift of under 0.1 eV means little. Searching 61 defects again, with three times the random moves, found a lower state at 7 of their 183 stable charges (4%).", "notes": ["H has no core level.", "In our tests on a few gas molecules, the frozen core of this PAW file for Al put two Al 2p shifts a mean 0.15 eV (12%) off all-electron ΔSCF's in PySCF."], "lines": [{"line": "Sc 2p", "atom": "Sc2", "which": "the defect's own Sc", "neighbours_in_r²SCAN": "1 H at 1.83 Å and 4 N at 2.07 to 2.12 Å", "Bader_charge_in_r²SCAN_e": 1.83, "against": "the line of Sc_Al(0) in the same crystal", "shift_eV": {"r²SCAN": -0.9, "HSE06": -0.93, "PBEsol": -0.87}, "agreement_between_methods": "The three methods agree on the sign. They span 0.06 eV, or 7% of their mean size.", "parts_in_r²SCAN_eV": {"initial_state": -0.82, "screening": -0.08}, "alignment_and_images_included_in_r²SCAN_eV": -0.4, "reference_sites_in_r²SCAN": [{"neighbours": "4 N at 2.04 to 2.08 Å", "Bader_charge_e": 1.85}], "shift_in_r²SCAN_in_a_cell_of_320_sites_eV": -0.89}, {"line": "N 1s", "atom": "N5", "which": "the N whose bonds the defect changes most, or one of several such, which is on or near a site of its own, 2.1 Å from the nearest part of the defect", "neighbours_in_r²SCAN": "3 Al at 1.83 to 1.88 Å and 1 Sc at 2.07 Å", "Bader_charge_in_r²SCAN_e": -2.25, "against": "the line of N in the perfect crystal", "shift_eV": {"r²SCAN": -1.22, "HSE06": -1.22, "PBEsol": -1.15}, "agreement_between_methods": "The three methods agree on the sign. They span 0.07 eV, or 6% of their mean size.", "parts_in_r²SCAN_eV": {"initial_state": -1.08, "screening": -0.14}, "alignment_and_images_included_in_r²SCAN_eV": -0.38, "reference_sites_in_r²SCAN": [{"neighbours": "4 Al at 1.89 to 1.90 Å", "Bader_charge_e": -2.4}], "shift_in_r²SCAN_in_a_cell_of_320_sites_eV": -1.22}, {"line": "Al 2p", "atom": "Al3", "which": "the Al whose bonds the defect changes most, or one of several such, which is on or near a site of its own, 1.8 Å from the nearest part of the defect", "neighbours_in_r²SCAN": "1 H at 1.78 Å and 4 N at 1.88 to 1.96 Å", "Bader_charge_in_r²SCAN_e": 2.41, "against": "the line of Al in the perfect crystal", "shift_eV": {"r²SCAN": -0.75, "HSE06": -0.74, "PBEsol": -0.74}, "agreement_between_methods": "The three methods agree on the sign. They span 0.01 eV, or 1% of their mean size.", "parts_in_r²SCAN_eV": {"initial_state": -0.65, "screening": -0.1}, "alignment_and_images_included_in_r²SCAN_eV": -0.37, "reference_sites_in_r²SCAN": [{"neighbours": "4 N at 1.89 to 1.90 Å", "Bader_charge_e": 2.4}], "shift_in_r²SCAN_in_a_cell_of_320_sites_eV": -0.73}], "structure_in_r²SCAN": {"shape": "One H lies between the sites, with 2 Al at 1.78 Å and 1 Sc at 1.83 Å. One Sc lies on a 4-fold site of Al, with 1 H at 1.83 Å and 4 N at 2.07 to 2.12 Å. Those two atoms are 1.83 Å apart.", "largest_force_eV_per_Å": 0.03, "triplet_above_the_closed_shell_at_this_structure_and_k_point_eV": 4.48, "nearest_and_most_shifted_atoms": {"columns": "atom, x, y and z (Å from the defect's middle), Bader charge (e), and initial-state shift (eV; Al 2p, N 1s and Sc 2p) from its own site in the perfect crystal, or for one of the defect's own atoms from its reference", "rows": ["H1 0.743 0.429 0.321 -0.75 –", "Sc2 -0.742 -0.429 -0.320 +1.83 -0.82", "Al3 2.205 -0.408 -0.238 +2.41 -0.65", "Al4 0.753 2.117 -0.235 +2.41 -0.65", "N5 0.881 -1.525 -0.977 -2.25 -1.08", "N6 -0.875 1.528 -0.975 -2.25 -1.08", "N7 -0.844 -0.487 1.797 -2.27 -0.76", "N8 -2.510 -1.447 -0.904 -2.30 -0.85", "N9 2.372 1.370 -0.930 -2.38 -0.88", "N10 2.325 -0.485 1.690 -2.38 -0.61", "N11 0.744 2.259 1.693 -2.38 -0.60", "Al12 2.289 1.321 2.236 +2.40 -0.41", "Al13 0.748 -1.365 2.251 +2.40 -0.44", "Al14 -0.807 1.332 2.254 +2.40 -0.44", "N15 -0.819 -0.474 -3.319 -2.40 -0.16", "Al16 -0.827 1.370 -2.809 +2.40 -0.54"]}, "references": {"Sc_Al(0)": "One Sc lies on a 4-fold site of Al, with 4 N at 2.04 to 2.08 Å."}, "primitive_cell_Å": ["3.1071 0.0000 0.0000", "-1.5536 2.6908 0.0000", "0.0000 0.0000 4.9789"], "supercell_matrix": [[-4, 0, 0], [1, -2, 2], [2, 5, 0]], "nearest_image_Å": 12.4}, "run_times": ["r²SCAN relaxation in VASP, with core levels and a triplet's single point, 2 runs (160 to 161 atoms): 415 to 442 s each on 16 vCPUs (AMD EPYC, Intel Xeon).", "r²SCAN relaxation of the perfect cell in VASP, with core levels (160 atoms): 205 s on 16 vCPUs (AMD EPYC).", "r²SCAN single point in VASP, and its Bader charges in critic2, 3 runs (160 to 161 atoms): 245 to 295 s each on 16 vCPUs (AMD EPYC, Intel Xeon).", "r²SCAN single points without a core hole and with each, in VASP, from a semilocal warm-up, 4 runs (160 to 161 atoms): 252 to 1,136 s each on 16 vCPUs (AMD EPYC).", "HSE06 single point without a core hole, in VASP, from a semilocal warm-up, 3 runs (160 to 161 atoms): 521 to 629 s each on 16 vCPUs (AMD EPYC, Intel Xeon).", "HSE06 single point with a core hole, in VASP, from a semilocal warm-up, 6 runs (160 to 161 atoms): 383 to 920 s each on 16 vCPUs (AMD EPYC, Intel Xeon).", "PBEsol single points without a core hole and with each, in VASP, from a semilocal warm-up, 4 runs (160 to 161 atoms): 89 to 419 s each on 16 vCPUs (AMD EPYC, Intel Xeon).", "PBEsol single point without a core hole, in VASP, from a semilocal warm-up (160 atoms): 59 s on 16 vCPUs (Intel Xeon).", "r²SCAN relaxation in VASP, with core levels and a triplet's single point, 2 runs (320 to 321 atoms): 1,843 to 2,515 s each on 32 vCPUs (AMD EPYC, Intel Xeon).", "r²SCAN relaxation of the perfect cell in VASP, with core levels (320 atoms): 435 s on 32 vCPUs (AMD EPYC).", "r²SCAN single points without a core hole and with each, in VASP, from a semilocal warm-up, 4 runs (320 to 321 atoms): 567 to 3,831 s each on 32 vCPUs (AMD EPYC, Intel Xeon)."]}